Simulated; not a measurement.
{"series": "A molecule breaks one of a surface atom's bonds (the etchant: F₂; the proton's relay: none; the surface: diamond(100)-(2×1), with one H on each dimer atom; the site: 1; the atom's end groups: H; the atom's bonds to the solid: 3; the kind of bond: one to the solid)", "what_changes": "the bond", "about": "These values are gathered from the members' own records, and the series may have further members that aren't given here. A pair of members is compared in the methods that have both. The methods disagree on it if two put it in opposite orders, each by more than any stated margin, and it's otherwise too close to tell if one is within that margin. Signs are counted likewise. A percentage is null where the mean size is within the margin. Agreement between methods doesn't show that they're right.", "quantities": [{"quantity": "the reaction energy, in eV", "methods_and_checks": ["Plane-wave PAW DFT on slabs in the DFT code, with no zero-point terms. A learned potential proposed the structures, r²SCAN+rVV10 converged them, and any other method is a single point on those. Where 17 saddles from the same search were set against experiments, mostly for small molecules on silicon and metals, r²SCAN+rVV10's energy from the gas was off by 0.38 eV on average (70% of their mean size), and too low in 16. Against seven measured activation energies of eliminations from silanes, halodisilanes and germanes in the gas, r²SCAN+rVV10 with zero-point terms was off by 0.18 eV on average (8%), and missed our mark on the changes between like reactions (0.28 eV off, or about 100% of their mean size). On those molecules ωB97M-V (7%) and CCSD(T) (5%) met our marks. The highest step of one atom's removal didn't predict the measured activation energies of eight whole etches of Si and SiO₂, and missed our mark. Three of those, all by halogens or their atoms, had a stage for which no path to a stable product was found, and the other five were off by 0.8 eV on average (about 80%). RPBE has no dispersion term, so can put a state that dispersion binds, as it does a large adsorbed molecule, far too high. The methods' agreement is therefore also counted without it."], "members": [{"member": "to *C (a back bond)", "note": "Its own record lists a doubt. A search for the etchant's first reaction there has a record of its own. It's to the lowest product found. The first search's product gives +0.49 eV in r²SCAN+rVV10. ", "r²SCAN+rVV10": 0.39, "HSE06-D3(BJ)": 0.68, "rev-vdW-DF2": 0.61, "RPBE": 1.57, "ωB97M-V": 0.45}, {"member": "to *CH (a dimer bond)", "note": "Its own record lists a doubt. A search for the etchant's first reaction there has a record of its own. It's to the lowest product found. The first search's product gives -2.32 eV in r²SCAN+rVV10.", "r²SCAN+rVV10": -2.87, "HSE06-D3(BJ)": -2.74, "rev-vdW-DF2": -2.56, "RPBE": -1.75, "ωB97M-V": -2.86}], "agreement": {"margin": 0.03, "all methods but RPBE": {"on_each_member's_sign": {"agree": 2, "disagree": 0}, "on_each_pair's_order": {"agree": 1, "disagree": 0}}, "all methods": {"on_each_member's_sign": {"agree": 2, "disagree": 0}, "on_each_pair's_order": {"agree": 1, "disagree": 0}}, "HSE06-D3(BJ) against r²SCAN+rVV10": {"on_each_member's_sign": {"agree": 2, "disagree": 0}, "on_each_pair's_order": {"agree": 1, "disagree": 0}, "mean_difference": 0.21, "mean_absolute_difference_as_percent_of_the_mean_size": 12.9, "mean_absolute_difference_in_changes_between_members_as_percent_of_their_mean_size": 4.9}, "rev-vdW-DF2 against r²SCAN+rVV10": {"on_each_member's_sign": {"agree": 2, "disagree": 0}, "on_each_pair's_order": {"agree": 1, "disagree": 0}, "mean_difference": 0.265, "mean_absolute_difference_as_percent_of_the_mean_size": 16.3, "mean_absolute_difference_in_changes_between_members_as_percent_of_their_mean_size": 2.8}, "ωB97M-V against r²SCAN+rVV10": {"on_each_member's_sign": {"agree": 2, "disagree": 0}, "on_each_pair's_order": {"agree": 1, "disagree": 0}, "mean_difference": 0.035, "mean_absolute_difference_as_percent_of_the_mean_size": 2.1, "mean_absolute_difference_in_changes_between_members_as_percent_of_their_mean_size": 1.5}, "RPBE against r²SCAN+rVV10": {"on_each_member's_sign": {"agree": 2, "disagree": 0}, "on_each_pair's_order": {"agree": 1, "disagree": 0}, "mean_difference": 1.15, "mean_absolute_difference_as_percent_of_the_mean_size": 70.6, "mean_absolute_difference_in_changes_between_members_as_percent_of_their_mean_size": 1.8}}}]}